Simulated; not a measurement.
{"material": "amorphous SiO₂/largely crystalline HfO₂ with an oxide layer of 50% Gd and 50% Ta", "family": "dipole layers between amorphous silica and largely crystalline hafnia", "design": {"dopant": "Gd", "codopant": "Ta", "share": 50}, "added_cations_1e14_per_cm2": {"Gd": 3.63, "Ta": 3.63}, "method": "Learned potentials made this structure. NEP89 quenched the two films, and PET-MAD relaxed them, and then, with every mass set to 25 u, melted the middle of the stack at 5000 K, held it at 3200 K for 4.5 ps, cooled it to 1400 K in 9 ps and then to 100 K, and relaxed it. r²SCAN in VASP at 420 eV (PAW, Γ point, dipole correction) then relaxed it for up to 12 steps, towards 0.12 eV/Å. Atoms tagged 0 stayed where the potentials put them, and those tagged 2 moved as one body. A threshold shift is the vacuum step of a blank, which is the same stack with a layer of HfO₂, less this stack's. The learned potential is poor for open 4f shells, so it melted Y in place of Gd, and only the DFT relaxation tells the two apart. There Gd is trivalent, with its 4f electrons held in the core, so their levels are left out of the gap. Our DFT code has no PAW file of Eu, Gd or Yb with 4f in the core, so VASP calculated these cells. The undoped ones are our DFT code's.", "check_against_measurements": "This method missed its check: for six elements, differences between mean shifts were 0.32 V off, where 0.25 was allowed and predicting no change gives 0.44. That supports a large change's direction, and not its size. The other quantities are unchecked. Measured with Gd alone, in other stacks: about −0.35 V from a cap of unknown dose, though +0.11 V without the gate's silicon overlayer (Caraveo-Frescas et al., Applied Physics Letters, 2012).", "limits": "There is no silicon channel, gate metal or fixed charge, and the layer was put at the interface by hand. The potentials have no explicit long-range electrostatics. PET-MAD's energies favour large dipoles more than r²SCAN's do, so it probably exaggerates differences between layers. The slab's free faces can set its gap. The melt's height is fixed by an assumed volume for each oxide, which the added thickness mostly repeats.", "note": "This is one small glass. Its step scatters from glass to glass by 0.6 to 1.2 V, depending on the layer, so only the mean of many is a prediction. A state's shares are of its weight inside VASP's PAW spheres, and another division would give other shares.", "zero_of_the_shifts": "The blank only adds HfO₂ to HfO₂, which should shift nothing, yet its vacuum step lies 0.26 ± 0.05 V from that of the stack with no layer, for an unknown cause. So the zero of these shifts is unsure by about that much, and those from the blank were mostly more negative than the measured ones. This layer's mean shift is negative from the blank and positive from the stack with no layer, so the calculation doesn't show which way it moves a threshold.", "threshold_shift_of_all_cells_V": {"mean": -0.164, "standard_error": 0.07, "cells": 128, "mean_from_the_stack_with_no_layer": 0.1}, "r2SCAN": {"vacuum_step_hafnia_less_silica_eV": -1.901, "slab_gap_eV": 3.752, "highest_filled_state_shares": {"Si": 0.0, "O": 0.93, "Hf": 0.06, "Gd": 0.0, "Ta": 0.01}, "lowest_empty_state_shares": {"Si": 0.0, "O": 0.15, "Hf": 0.33, "Gd": 0.01, "Ta": 0.51}, "threshold_shift_V": -0.404, "largest_force_left_eV_per_angstrom": 0.118, "dopants": {"Gd": {"effective_coordination_number": 4.78, "oxygen_bond_angstrom": 2.253, "share_of_its_oxygens_on_Si": 0.61, "share_of_its_oxygens_on_Hf": 0.44}, "Ta": {"effective_coordination_number": 5.37, "oxygen_bond_angstrom": 1.966, "share_of_its_oxygens_on_Si": 0.15, "share_of_its_oxygens_on_Hf": 0.75}}, "Si_O_Si_bridges": 41, "oxygens_on_one_Si": 14, "O_O_bonds": 0}, "structure_from_the_learned_potentials": {"cell_angstrom": [10.5, 10.5, 30.0], "elements": "Si O Si Si Si O O Si O O Si O O O O O Si O Si O O O O Si O Si Si O O O O Si O O O Si Si Si O O O Si Si Si Si O Si O O O O O O Si O O Si O O O O O O O O O Si O O Si O O Hf Hf O O O O Hf O Hf O O O O O O O Hf O O O O Hf Hf O O O Hf Hf O O Hf Hf O O O Hf O O O O O O O Hf Hf O Hf O O O O O O O O Hf O Hf O Hf Hf O O Hf O Hf O Hf O Hf Hf O Gd O O Gd O O Ta O Ta O O O O O Ta O Gd O O O Ta O O Gd", "tags": "000101000001100001110101011000110100001110110110101011000011010011101011212221211122111211212222122122212211221122212211112211121211211221221111111111111111111111111111", "positions_angstrom": [[4.517, 4.554, 6.411], [3.075, 4.313, 7.104], [4.161, 9.939, 6.428], [7.058, 8.909, 16.982], [8.043, 7.101, 6.494], [4.262, 0.888, 10.458], [4.951, 3.144, 5.754], [3.866, 0.668, 8.909], [1.1, 3.578, 8.771], [8.564, 9.489, 8.859], [5.426, 1.963, 6.771], [7.784, 0.37, 11.178], [0.184, 4.396, 12.898], [9.339, 2.092, 8.499], [1.422, 2.11, 6.664], [8.844, 5.83, 5.897], [1.598, 0.598, 7.244], [8.854, 6.936, 13.522], [3.481, 1.306, 11.818], [8.399, 8.299, 11.179], [9.036, 8.365, 6.556], [6.516, 3.416, 11.075], [6.899, 2.22, 7.337], [0.912, 5.789, 12.411], [2.257, 0.732, 8.723], [6.265, 4.984, 11.15], [8.738, 9.775, 10.492], [7.51, 6.721, 7.991], [4.508, 1.939, 8.125], [8.569, 0.456, 6.602], [2.279, 5.38, 11.649], [8.761, 6.921, 11.897], [5.689, 4.797, 7.518], [0.394, 3.559, 18.256], [2.621, 10.382, 6.209], [6.006, 6.187, 8.29], [9.541, 4.578, 6.613], [8.461, 1.982, 7.118], [4.596, 1.006, 12.986], [5.858, 5.881, 9.852], [6.112, 1.253, 14.94], [9.264, 9.726, 7.392], [4.534, 1.017, 14.653], [3.471, 4.526, 12.396], [1.624, 3.633, 7.218], [2.282, 0.243, 11.938], [0.643, 0.19, 12.114], [5.227, 0.574, 5.956], [4.917, 5.146, 12.095], [0.638, 4.596, 6.353], [6.74, 3.833, 14.344], [5.017, 7.252, 7.569], [10.323, 10.158, 10.801], [2.573, 6.169, 14.829], [9.304, 4.631, 8.246], [4.519, 5.859, 5.42], [5.155, 7.275, 5.943], [0.322, 10.137, 7.437], [1.278, 6.582, 13.829], [8.273, 9.064, 15.97], [6.736, 7.377, 5.559], [0.178, 9.889, 13.4], [4.384, 8.617, 5.521], [4.37, 9.854, 8.068], [10.328, 6.539, 11.476], [9.721, 3.55, 10.679], [10.044, 3.06, 12.17], [8.979, 3.137, 6.096], [3.409, 7.482, 15.156], [10.008, 3.449, 9.131], [3.897, 2.431, 15.24], [7.658, 5.714, 11.71], [3.71, 2.858, 23.06], [5.841, 5.175, 20.909], [8.953, 1.447, 22.575], [3.712, 1.485, 24.534], [1.962, 3.975, 22.758], [3.893, 8.007, 20.897], [0.211, 2.861, 23.055], [0.008, 4.269, 15.588], [3.813, 5.405, 17.891], [7.456, 6.173, 20.705], [5.458, 1.447, 22.574], [3.708, 6.745, 24.505], [2.93, 3.489, 18.112], [0.604, 2.397, 20.854], [1.777, 1.208, 18.895], [1.965, 9.232, 22.746], [5.158, 9.522, 20.03], [7.414, 3.45, 17.311], [7.21, 4.306, 24.579], [8.494, 5.791, 16.184], [3.707, 4.303, 24.58], [0.213, 8.115, 23.026], [5.458, 5.453, 24.144], [8.959, 3.972, 22.763], [8.73, 1.505, 19.048], [3.716, 9.541, 24.564], [8.963, 0.191, 24.152], [1.717, 3.802, 19.956], [5.458, 3.973, 22.768], [0.212, 4.306, 24.573], [7.213, 8.112, 23.03], [5.885, 3.117, 15.925], [0.209, 6.745, 24.498], [5.456, 6.7, 22.552], [3.145, 5.423, 19.977], [10.308, 5.477, 17.143], [5.467, 9.23, 22.749], [1.962, 6.705, 22.548], [4.228, 10.016, 18.219], [5.287, 5.026, 16.535], [7.207, 1.487, 24.536], [0.214, 9.543, 24.564], [0.212, 1.486, 24.525], [2.1, 7.122, 20.4], [3.714, 8.113, 23.028], [7.207, 6.746, 24.507], [6.952, 2.395, 19.05], [2.28, 5.423, 16.292], [1.038, 6.592, 18.649], [5.791, 0.996, 19.927], [8.954, 6.702, 22.549], [7.217, 9.542, 24.569], [5.572, 5.068, 18.994], [0.302, 5.141, 20.698], [6.861, 7.478, 17.759], [1.962, 5.453, 24.137], [10.211, 10.309, 20.724], [7.208, 2.859, 23.061], [0.21, 7.655, 21.069], [8.563, 9.786, 19.718], [8.96, 5.453, 24.139], [3.77, 7.378, 17.863], [7.054, 8.98, 20.797], [5.465, 0.191, 24.153], [1.966, 1.449, 22.573], [1.529, 0.423, 20.823], [8.962, 9.23, 22.747], [1.966, 0.191, 24.15], [6.901, 3.465, 20.77], [7.124, 5.582, 17.598], [3.905, 1.579, 19.096], [3.655, 10.339, 15.237], [6.882, 1.856, 12.474], [3.569, 0.14, 20.644], [0.507, 1.819, 12.233], [1.884, 3.176, 16.004], [1.876, 9.254, 16.807], [3.261, 2.937, 12.004], [0.664, 8.534, 18.0], [0.379, 1.609, 16.433], [3.825, 8.877, 16.572], [1.744, 8.963, 19.528], [3.459, 2.841, 20.698], [8.753, 2.793, 13.052], [0.108, 7.376, 16.48], [3.159, 4.842, 13.998], [0.005, 1.609, 18.191], [10.074, 10.114, 18.057], [9.836, 8.465, 14.73], [8.917, 5.4, 18.719], [7.103, 9.953, 18.24], [5.29, 2.269, 17.827], [9.38, 6.384, 20.39], [5.66, 8.968, 16.154], [9.272, 7.97, 19.158], [8.674, 4.733, 14.289]]}, "structure_after_r2SCAN": {"cell_angstrom": [10.5, 10.5, 30.0], "elements": "Si O Si Si Si O O Si O O Si O O O O O Si O Si O O O O Si O Si Si O O O O Si O O O Si Si Si O O O Si Si Si Si O Si O O O O O O Si O O Si O O O O O O O O O Si O O Si O O Hf Hf O O O O Hf O Hf O O O O O O O Hf O O O O Hf Hf O O O Hf Hf O O Hf Hf O O O Hf O O O O O O O Hf Hf O Hf O O O O O O O O Hf O Hf O Hf Hf O O Hf O Hf O Hf O Hf Hf O Gd O O Gd O O Ta O Ta O O O O O Ta O Gd O O O Ta O O Gd", "tags": "000101000001100001110101011000110100001110110110101011000011010011101011212221211122111211212222122122212211221122212211112211121211211221221111111111111111111111111111", "positions_angstrom": [[4.517, 4.554, 6.411], [3.075, 4.313, 7.104], [4.161, 9.939, 6.428], [6.766, 8.691, 16.959], [8.043, 7.101, 6.494], [4.245, 0.848, 10.472], [4.951, 3.144, 5.754], [3.866, 0.668, 8.909], [1.1, 3.578, 8.771], [8.564, 9.489, 8.859], [5.426, 1.963, 6.771], [7.698, 0.262, 11.182], [0.04, 4.264, 12.93], [9.339, 2.092, 8.499], [1.422, 2.11, 6.664], [8.844, 5.83, 5.897], [1.598, 0.598, 7.244], [8.741, 6.92, 13.532], [3.38, 1.196, 11.804], [8.28, 8.194, 11.125], [9.036, 8.365, 6.556], [6.407, 3.368, 11.016], [6.899, 2.22, 7.337], [0.751, 5.65, 12.412], [2.257, 0.732, 8.723], [6.142, 4.93, 11.129], [8.661, 9.681, 10.49], [7.51, 6.721, 7.991], [4.508, 1.939, 8.125], [8.569, 0.456, 6.602], [2.111, 5.241, 11.632], [8.628, 6.854, 11.913], [5.689, 4.797, 7.518], [0.11, 3.315, 18.228], [2.621, 10.382, 6.209], [6.006, 6.187, 8.29], [9.541, 4.578, 6.613], [8.461, 1.982, 7.118], [4.411, 0.831, 13.023], [5.838, 5.892, 9.853], [5.835, 0.998, 15.083], [9.264, 9.726, 7.392], [4.279, 0.804, 14.685], [3.334, 4.42, 12.363], [1.624, 3.633, 7.218], [2.177, 0.137, 11.835], [0.557, 0.091, 12.101], [5.227, 0.574, 5.956], [4.76, 5.068, 12.018], [0.638, 4.596, 6.353], [6.5, 3.542, 14.298], [5.017, 7.252, 7.569], [10.237, 10.034, 10.814], [2.383, 5.961, 14.827], [9.304, 4.631, 8.246], [4.519, 5.859, 5.42], [5.155, 7.275, 5.943], [0.322, 10.137, 7.437], [1.113, 6.419, 13.835], [7.979, 8.9, 15.952], [6.736, 7.377, 5.559], [0.12, 9.823, 13.413], [4.384, 8.617, 5.521], [4.37, 9.854, 8.068], [10.168, 6.4, 11.476], [9.697, 3.511, 10.673], [9.925, 2.948, 12.156], [8.979, 3.137, 6.096], [3.208, 7.272, 15.182], [10.008, 3.449, 9.131], [3.646, 2.242, 15.221], [7.503, 5.636, 11.812], [3.445, 2.592, 23.02], [5.598, 4.919, 20.898], [8.688, 1.181, 22.535], [3.447, 1.219, 24.495], [1.698, 3.709, 22.718], [3.629, 7.762, 20.874], [-0.054, 2.595, 23.016], [-0.286, 4.059, 15.564], [3.53, 5.164, 17.872], [7.206, 5.893, 20.692], [5.194, 1.181, 22.534], [3.443, 6.479, 24.466], [2.656, 3.243, 18.09], [0.346, 2.124, 20.821], [1.507, 0.972, 18.879], [1.7, 8.966, 22.706], [4.889, 9.294, 20.024], [7.129, 3.216, 17.321], [6.946, 4.04, 24.539], [8.173, 5.525, 16.178], [3.442, 4.037, 24.54], [-0.051, 7.849, 22.986], [5.194, 5.187, 24.104], [8.694, 3.706, 22.724], [8.425, 1.239, 19.064], [3.452, 9.275, 24.524], [8.698, -0.075, 24.112], [1.429, 3.541, 19.92], [5.194, 3.707, 22.728], [-0.052, 4.04, 24.533], [6.948, 7.846, 22.991], [5.634, 2.888, 15.914], [-0.055, 6.479, 24.458], [5.191, 6.434, 22.512], [2.786, 5.173, 19.909], [9.979, 5.221, 17.128], [5.203, 8.964, 22.709], [1.698, 6.439, 22.508], [3.927, 9.791, 18.219], [5.018, 4.785, 16.54], [6.943, 1.221, 24.496], [-0.05, 9.277, 24.524], [-0.052, 1.22, 24.486], [1.843, 6.893, 20.362], [3.45, 7.847, 22.988], [6.943, 6.48, 24.467], [6.666, 2.139, 19.02], [2.04, 5.186, 16.262], [0.644, 6.339, 18.692], [5.503, 0.75, 19.893], [8.69, 6.436, 22.509], [6.952, 9.276, 24.53], [5.26, 4.913, 19.005], [0.001, 4.826, 20.694], [6.592, 7.242, 17.708], [1.697, 5.187, 24.097], [9.955, 10.064, 20.659], [6.943, 2.593, 23.021], [-0.033, 7.393, 21.046], [8.27, 9.54, 19.722], [8.695, 5.187, 24.099], [3.412, 7.139, 17.88], [6.769, 8.716, 20.788], [5.201, -0.075, 24.113], [1.702, 1.183, 22.533], [1.278, 0.153, 20.794], [8.698, 8.964, 22.707], [1.701, -0.075, 24.11], [6.624, 3.201, 20.728], [6.826, 5.349, 17.598], [3.632, 1.347, 19.069], [3.347, 10.145, 15.245], [6.692, 1.754, 12.411], [3.297, -0.102, 20.622], [0.405, 1.718, 12.23], [1.579, 2.906, 15.994], [1.528, 9.011, 16.754], [3.171, 2.823, 11.997], [0.34, 8.277, 18.002], [0.015, 1.365, 16.439], [3.512, 8.669, 16.581], [1.47, 8.713, 19.499], [3.192, 2.607, 20.674], [8.593, 2.67, 12.971], [-0.217, 7.115, 16.494], [3.046, 4.713, 13.964], [-0.295, 1.344, 18.214], [9.756, 9.862, 18.038], [9.696, 8.449, 14.794], [8.607, 5.146, 18.695], [6.809, 9.693, 18.261], [5.004, 2.043, 17.812], [9.138, 6.114, 20.352], [5.351, 8.756, 16.165], [8.979, 7.742, 19.156], [8.397, 4.63, 14.204]]}, "run_times": ["melt and quench of 2 cells with the learned potential PET-MAD, 64 runs (168 atoms): 2,312 to 5,656 s each on 4 vCPUs (AMD EPYC, Intel Xeon).", "r²SCAN relaxation in VASP, 128 runs (168 atoms): 1,260 to 5,704 s each on 16 vCPUs (AMD EPYC, Intel Xeon).", "HSE06 single point in VASP, 4 runs (168 atoms): 2,047 to 4,325 s each on 16 vCPUs (AMD EPYC)."]}